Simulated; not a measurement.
{"formula": "BaCaZn2Ge2", "space_group": "P-3m1", "property": "orbital make-up of the electronic states", "method": {"name": "r²SCAN, with Löwdin's projections of the states", "program": "our DFT code", "known_error": "In our tests on 61 crystals, our DFT code and VASP agreed within 0.05 eV on a centre and 1 point on a share nine times in ten, but another choice of orbitals often changes a share by 10 to 60% of itself, and typically moves a centre by 0.1 eV, or by 0.3 for an early metal's d and 0.7 for a metal's p."}, "notes": ["Our DFT code projects the states on free atoms' orbitals, made orthogonal by Löwdin's method, and our own script averages over energy, so counts and shares are approximate.", "A shell's centre is the mean energy of the middle 80% of its filled states, over all its element's atoms, and its marks are the means around their 10% and 90% points. Its count includes its share of the bonds, so a formally empty shell has one too.", "In our tests against measurement (in arXiv:1505.05245 and arXiv:2007.11150), r²SCAN put the d states of Zn and Cd 1.6 to 3.2 eV too high.", "Energies are from the Fermi level, and states are counted down to −17 eV. A shell may have gaps between its marks, so its centre is a mean and needn't be a level. Weight in a distant band can pull a mark far out, and the centre too.", "Densities of states are of both spins, and are converged to about 5%, except beside narrow peaks and in dips. Those at the Fermi level are averaged over about 0.1 eV, so beside a steep edge they take in its tail.", "The rest of the states lies in shells that aren't named, such as most elements' outer s, or in no orbital, as between the atoms. Most metals' empty p shells aren't projected on, so their neighbours' counts and shares take in part of that weight.", "The empty d shells of Ba and Ca are projected on for the shares, and not for the counts.", "The d shells of Ba and Ca are wide enough to take in part of the neighbours' states, so their weight at the Fermi level can be too high.", "These states are calculated without spin–orbit coupling, which would split Ba 5p."], "values": {"filled_shells": {"Ba 5p": {"electrons_per_atom": 6.0, "centre_eV": -13.95, "lower_mark_eV": -14.2, "upper_mark_eV": -13.5}, "Zn 3d": {"electrons_per_atom": 10.0, "centre_eV": -7.66, "lower_mark_eV": -7.9, "upper_mark_eV": -7.3}, "Ge 4s": {"electrons_per_atom": 1.7, "centre_eV": -8.46, "lower_mark_eV": -9.6, "upper_mark_eV": -4.5}, "Ge 4p": {"electrons_per_atom": 4.3, "centre_eV": -2.15, "lower_mark_eV": -5.2, "upper_mark_eV": -0.8}}, "states_at_the_fermi_level_per_eV_per_atom": 0.16, "mean_states_per_eV_per_atom_in_ranges_from_the_fermi_level": {"−1.5 to 0 eV": 0.44, "−0.3 to 0 eV": 0.072, "0 to 0.3 eV": 0.24, "0 to 1.5 eV": 0.4}, "shares_at_the_fermi_level_percent": {"Ba 5d": 50, "Ge 4p": 24, "Ca 3d": 9, "Zn 3d": 1, "Ge 4s": 1, "the rest": 16}, "states_at_the_fermi_level_per_eV_per_atom_of_its_element": {"Ba 5d": 0.47, "Ca 3d": 0.082, "Zn 3d": 0.004, "Ge 4s": 0.003, "Ge 4p": 0.11}}, "structure": {"cell": {"a": 4.349, "c": 8.929}, "sites": [["Ba", "1a", 0, 0, 0], ["Ca", "1b", 0, 0, 0.5], ["Zn", "2d", "1/3", "2/3", 0.2829], ["Ge", "2d", "1/3", "2/3", 0.728]], "relaxed_in": "r²SCAN", "starting_structure": "a calculated one from the Open Quantum Materials Database"}, "ground_state": {"method": "r²SCAN", "program": "our DFT code", "energy_above_hull_meV_per_atom": 0, "magnetic_order": "none"}, "notes_on_the_results": {"notes": ["Within 1.5 eV of the Fermi level the density of states, per eV and atom and averaged over about 0.1 eV, is highest (0.87) at −0.90 eV. It stays above half of that from −2.48 to −0.68 eV, which reaches beyond those 1.5 eV. Within 1.5 eV of the Fermi level it is lowest (0.061) at −0.20 eV."]}, "run_times": {"this_property": ["Our DFT code, r²SCAN single point with density of states, 2 runs (6 atoms, 400 k-points, 2,312-point k-mesh for the density of states): 13 to 15 s each on 16 vCPUs (AMD EPYC).", "Of these, the runs added for the analysis of the shells (methods run: r²SCAN) used 4.0 vCPU-minutes.", "Of these, the runs added for the analysis of the Fermi level (methods run: r²SCAN) used 3.5 vCPU-minutes.", "A calculation may also rest on runs that weren't added for it."]}}